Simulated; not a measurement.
{"formula": "BiNi2SnO6", "space_group": "R3", "property": "band gap and magnetic moments under pressure", "method": {"name": "r²SCAN+U (U = 2.4 eV on Ni), from cells of slightly less and more volume with the shape and atoms relaxed, at 0 K", "program": "dft", "known_error": "In our tests of r²SCAN on nine mostly stiff crystals without moments, the gap's dE/d ln V was on average 1.0 eV from the measured one and its dE/dP 7 meV per GPa, though a soft crystal's error per GPa can be many times that, and those tests say nothing of a magnet's slopes."}, "notes": ["The slopes leave out spin–orbit coupling, which can change them.", "The remaining notes are on the crystal's structure and ground state.", "In our tests on oxides of divalent Mn or Ni, the gap in r²SCAN with a U was mostly too narrow, by up to 1.8 eV.", "r²SCAN+U can choose the wrong magnetic order, or give one to a crystal that really has none."], "caution": "Some of these results are doubtful; see the notes after them.", "values": {"gap_slope_with_pressure_meV_per_GPa": -0.4, "gap_slope_with_log_volume_eV": 0.06, "least_direct_gap_slope_with_log_volume_eV": -0.58, "log_moment_slope_with_log_volume": 0.12, "hydrostatic_bulk_modulus_GPa": 157}, "structure": {"cell": {"a": 5.344, "c": 14.21}, "sites": [["Bi", "3a", 0, 0, 0], ["Ni", "3a", 0, 0, 0.2099], ["Ni", "3a", 0, 0, 0.7147], ["Sn", "3a", 0, 0, 0.5077], ["O", "9b", 0.0272, 0.3552, 0.7819], ["O", "9b", 0.0644, 0.703, 0.2778]], "relaxed_in": "r²SCAN+U (U = 2.4 eV on Ni)", "starting_structure": "a calculated one from the Alexandria database"}, "ground_state": {"method": "r²SCAN+U", "program": "dft", "energy_above_hull_meV_per_atom": 66, "band_gap_eV": 0.16, "band_gap_with_spin_orbit_eV": 0.15, "magnetic_order": "antiferromagnetic"}, "notes_on_the_results": {"notes": ["With 1% less and more volume (steps of 0.01 in ln V), and the shape and atoms relaxed, in the same magnetic order, the pressure changes by +1.60 and −1.54 GPa, which is a bulk modulus of 157 GPa. Each 1% of volume changes a by 0.25% and c by 0.50%.", "The r²SCAN+U gap changes by −1 meV when squeezed and by 0 meV when stretched, so dE/d ln V is 0.06 eV and dE/dP is −0.4 meV per GPa.", "The least direct gap changes by +6 meV when squeezed and by −6 meV when stretched, so its dE/d ln V is −0.58 eV and its dE/dP is 3.7 meV per GPa.", "The integral of the spin density's size, which is 0.47 μB per atom, changes by −0.12% when squeezed and by +0.12% when stretched, so d ln m/d ln V is 0.12.", "A slope of under 1 eV in the volume is within the method's error, so even its sign is unsure."]}, "run_times": {"this_property": ["r²SCAN+U relaxation in a fixed cell, 5 runs (20 atoms, 196 k-points, spin-polarised): from 22 s (1 step) to 45 s (5 steps) on 16 vCPUs (AMD EPYC), summing to 3.1 min.", "r²SCAN+U single point with band energies, 3 runs (20 atoms, 196 k-points, bands at 99 k-points, spin-polarised): 33 to 42 s each on 16 vCPUs (AMD EPYC), summing to 1.9 min.", "Together these used 80 vCPU-minutes."]}}